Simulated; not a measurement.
{"formula": "RbLi2TeCl", "space_group": "I4mm", "property": "refractive index and optical absorption", "method": {"name": "r²SCAN+rVV10 by independent particles, moved to HSE06's gap, without excitons, local fields, phonons or spin–orbit coupling", "program": "dft", "known_error": "In our tests on 54 crystals with direct gaps over 1.2 eV, it missed the refractive index measured below the gap by 3% on average, while Abbe numbers were about a quarter too high, and absorption near the edge was often only half the measured."}, "notes": ["If p, d or f levels of Te form a band edge, spin–orbit coupling mixes them, which can shrink the spread between polarisations.", "The onsets share the error of HSE06's gap. In our tests on 150 semiconductors to which it gave 1 to 4 eV, HSE06 missed the measured gap by 0.3 eV on average, and was up to about 1 eV too narrow in ionic ones.", "The remaining notes are on the crystal's structure and ground state.", "The gap in r²SCAN+rVV10 is typically 20 to 30% too narrow, by our tests."], "caution": "Some of these results are doubtful; see the notes after them.", "structure": {"cell": {"a": 4.45, "c": 13.688}, "sites": [["Rb", "2a", 0, 0, 0], ["Li", "4b", 0, 0.5, 0.2484], ["Te", "2a", 0, 0, 0.6412], ["Cl", "2a", 0, 0, 0.3423]], "relaxed_in": "r²SCAN+rVV10", "starting_structure": "a calculated one from the Alexandria database"}, "values": {"refractive_index_at_long_wavelengths": 1.9, "electronic_permittivity": 3.62, "refractive_index_at_589_nm": 1.97, "refractive_index_at_589_nm_by_polarisation": {"across c": 1.97, "along c": 1.99}, "birefringence_at_long_wavelengths": 0.011, "birefringence_at_589_nm": 0.019, "abbe_number": 17, "onset_of_direct_absorption_at_1_per_μm_eV": 3.34, "onset_above_band_gap_eV": 0.29, "onset_of_direct_absorption_at_10_per_μm_eV": 4.72, "direct_absorption_at_589_nm_per_μm": 0, "efficiency_of_an_ideal_solar_cell_0.5_μm_thick_by_direct_absorption_percent": 1.7}, "ground_state": {"method": "r²SCAN+rVV10", "program": "dft", "energy_above_hull_meV_per_atom": 68, "magnetic_order": "none"}, "notes_on_the_results": {"notes": ["Every transition is moved up by 0.42 eV, which makes the least direct gap 3.23 eV, as in HSE06. The band gap in HSE06 is 3.05 eV, and without phonons nothing is absorbed between the two.", "The transition across r²SCAN+rVV10's least direct gap, at Γ, is allowed: its Kane energy 2|p|²/m is 1.24 eV, as a mean over polarisations (1.9 across c and 0.00 along c). That is summed over the 2 transitions within about 0.03 eV of the lowest.", "Some polarisation reaches 1 per μm at 3.27 eV, and at 3.73 eV all of them do, a spread of 0.46 eV. By axis, it is first reached at 3.27 eV across c and 3.73 eV along c.", "Up to 10 eV, the mean ε₂, smoothed by 0.1 eV, has a peak of 6.0 at 6.4 eV.", "Sunlight (AM1.5G) offers 1.6 mA/cm² above the band gap of 3.05 eV, of which a film 500 nm thick on a mirror, with no reflection at its front, absorbs 0.7 by direct transitions. With only the radiative loss of a perfect absorber with that gap, a film's efficiency would be 1.7%.", "Spin–orbit coupling, which is left out, narrows the least direct gap by 0.25 eV, and may move the onsets by as much."]}, "run_times": {"this_property": ["HSE06 single point with band energies (5 atoms, 75 k-points, bands at 3 k-points): 14 s on 16 vCPUs (Intel Xeon).", "r²SCAN+rVV10 single point with independent-particle optics (5 atoms, 147 k-points, 44 bands, k·p interpolation between the k-points): 32 s on 4 vCPUs (Intel Xeon).", "r²SCAN+rVV10 single point with independent-particle optics (5 atoms, 147 k-points, 1 k-point for the optics, 12 empty bands): 25 s on 4 vCPUs (Intel Xeon).", "Together these used 7.5 vCPU-minutes."]}}